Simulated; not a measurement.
{"formula": "ScGe", "space_group": "Cmcm", "property": "surface energy and work function", "of": {"face": "(1 1 1)", "termination": "Ge, with Sc at 0.12 Å beneath it as cut"}, "method": {"name": "r²SCAN on a slab", "program": "dft", "known_error": "In our r²SCAN tests, work functions were 0.2 eV too low on average and up to 0.7 (37 faces of 16 crystals), and five elements' mean surface energies within 21% of measurement; compounds' are untested."}, "notes": ["The surface stress is rough: in our test on one face of a metal, it went from 0.8 to 1.9 N/m with the mesh and the thickness.", "The cut breaks 20.9 Sc–Ge (2.79 to 3.04 Å), 10.4 Sc–Sc (3.33 to 3.58 Å) and 3.5 Ge–Ge (2.61 Å) bonds per nm², for the two new faces together.", "The slab is bare and stoichiometric. A learned potential (PET-OMat) chose its cut and starting positions, from which r²SCAN relaxed it. A reconstruction may have been missed, and no other thickness was tried."], "values": {"surface_energy_J_per_m2": 1.07, "work_function_eV": 4.15, "tensile_surface_stress_averaged_over_directions_N_per_m": 1.7, "outer_atoms_move_out_from_slab_middle_A": {"Ge": 0.09}}, "structure": {"cell": {"a": 4.013, "b": 10.085, "c": 3.767}, "sites": [["Sc", "4c", 0, 0.1364, 0.25], ["Ge", "4c", 0, 0.4102, 0.25]], "relaxed_in": "r²SCAN", "starting_structure": "a calculated one from the Materials Project", "slab": {"atoms": 24, "thickness_A": 15.9, "surface_cell": {"a": 5.43, "b": 5.5, "gamma": 74.4}}}, "ground_state": {"method": "r²SCAN", "program": "dft", "energy_above_hull_meV_per_atom": 0, "magnetic_order": "none"}, "run_times": {"this_property": ["The learned potential PET-OMat, screening and relaxations of candidate slabs, 3 runs (at most 112 atoms): from 20 s (1 face) to 62 s (13 faces) on 16 vCPUs (AMD EPYC), summing to 1.8 min.", "r²SCAN relaxation in a fixed cell, 3 runs (cell with vacuum): from 32 s (12 atoms, 90 k-points, 3 steps) to 2.0 min (24 atoms, 49 k-points, 4 steps) on 16 vCPUs (AMD EPYC), summing to 3.5 min.", "r²SCAN single point, 3 runs (cell with vacuum): from 19 s (12 atoms, 210 k-points) to 53 s (24 atoms, 100 k-points) on 16 vCPUs (AMD EPYC), summing to 99 s.", "r²SCAN single point, 3 runs (4 atoms): from 23 s (2,730 k-points) to 42 s (2,500 k-points) on 4 vCPUs, summing to 1.7 min.", "Together these used 1.9 vCPU-hours.", "These runs were for 3 cuts of its faces together."]}}